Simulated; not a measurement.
{"step": "MoO2Cl2* → MoO2Cl* + Cl*", "covered_by": "Cl*, 8 in the cell, or 7.2 a nm²", "face": "Mo(321)", "about": "Part of a network of reactions for the thermal atomic layer deposition of Mo on itself. The slab was cut from the crystal at rev-vdW-DF2's lattice (a = 3.149 Å), and is 8.2 Å thick, with its lowest 45% of atoms held. It has narrow (110) terraces, between close-packed steps. In rev-vdW-DF2's tests of this slab with Cl, CO and an adatom, a finer k-mesh than the energies' moved an energy of adsorption by up to 0.02 eV (0.9%), a wider cell (where the site was the same) by 0.010 eV (0.5%), and more held layers by 0.007 eV (0.4%), where the percentages are of those energies' mean size.", "method": "Plane-wave PAW DFT in our DFT code. rev-vdW-DF2 made the structures and vibrations, from starts that learned potentials proposed, and r²SCAN+rVV10, optB88-vdW and RPBE are single points on those structures. optB88-vdW is close kin to rev-vdW-DF2, so their agreement shows little. RPBE has no dispersion, so it binds large fragments too weakly, to the slab and to each other. A star marks what is adsorbed. Energies are electronic, with no zero-point energy unless they say so. PET-MAD ran with D3 dispersion. The slab is Mo66, with its lowest 30 atoms held, in a cell of 1.11 nm² by 25 Å, with a dipole correction. Its k-mesh is 2×2 shifted for structures and 3×3 for energies, which are extrapolated from a Gaussian smearing of 0.2 eV. Each energy had a search for lower electronic states. rev-vdW-DF2's also tested for a magnet, and the other methods have spin only where it found one. In a bond or a structure the slab's atoms are marked (s) and the layer's (l), and z is from the slab's highest atom under the layer alone. Atoms count as bonded within 1.22 times the sum of their covalent radii plus 0.1 Å, and hollows of different stacking aren't told apart. Wavenumbers are with the slab held still, so by the reduced mass the stretch of a bond to one of its atoms is too low, by up to about half where that atom is much the lighter. The layer is held still too, so the stretch of a heavy atom's bond to one of its light atoms can be several times too low. The layer's copies are spectators, and whatever the equation names is added to them. Every structure has that same count, which stay whole on the slab but are arranged anew, and its energy is taken against the layer alone, as its own search arranged it, which needn't be the lowest way. What is added can squeeze the spectators into the rest of a small cell, which can cost more than on a wide face at this coverage. Only a metal atom that is added, bare or in a complex, may bond to spectators, and not if one of its ligands is their like. Any other bond to one counts as another species, and so as another step. Whether such a layer would form, or last at a process's temperature, isn't tested here. Each reactant and product is at its lowest found, in a cell of its own with the whole layer. But MoO2Cl2* was sought by landing the free molecule, so a lower form may lie behind a barrier. A path may pass through such a form, and the values still count from the given one.", "the_layer_alone_in_rev-vdW-DF2": {"copies_by_their_bonds": {"Cl to 2 Mo": 5, "Cl to 3 Mo": 3}}, "search": "The learned potential PET-MAD began 18 scans and 40 guesses with the bonds half made, tried tops in 64 further arrangements of the spectators, and refined the lowest. DFT tried 3 of its lowest paths, and a lower one may exist. Moves between sites, of the spectators too, are taken to be faster than the step.", "known_errors": ["Against 15 barriers of small molecules on Ru, Rh, Ir and NiAl, derived from measurements (three are those of functionals that match molecular beams, one of them RPBE), the mean absolute error was 0.41 eV (46% of the mean size) in rev-vdW-DF2, 0.50 (55%) in r²SCAN+rVV10, 0.35 (39%) in optB88-vdW and 0.16 (18%) in RPBE. On average rev-vdW-DF2 put the 7 from the gas 0.56 eV (77%) too low, the 5 splittings on the surface 0.29 eV (31%) too low and the 3 recombinations 0.28 eV (22%) too high. In rev-vdW-DF2, 29 differences between them of over 0.2 eV (0.87 on average) were 58% off, and 86% had the right sign. So rev-vdW-DF2 missed our pass mark (0.2 eV and 25%, with differences under 50% off and 85% right in sign). RPBE met it. Trends between faces are barely tested. No measured case had a halogen, a precursor or a large ligand, or was on Mo or a silicide.", "In all 26 whole reactions that were checked against tabulated enthalpies (of metal halides, carbonyls and RuO₄), all four methods put the way from the gaseous precursor to the film too far uphill, by a mean 1.6 to 1.9 eV a molecule (47% to 57% of the mean size). Their spread doesn't show this error, and how it's shared among the steps is unknown.", "That check is of clean faces. Among spectators only two values were checked, water's binding among O on Ru and CO's barrier to burning among O on Rh (with 0.44 of a layer, against the measured 0.5), and the mean absolute error was 0.18 eV (20% of the mean size) in rev-vdW-DF2, 0.33 (37%) in r²SCAN+rVV10, 0.18 (21%) in optB88-vdW and 0.27 (30%) in RPBE. These are too few for a pass.", "A lower arrangement may exist. A fragment that is no step's reactant has seldom had such a start.", "Of 161 random states and tops on covered faces, a search twice as long from another seed found one lower by over 0.1 eV for 29 (18%), by 1.12 eV at most, and only a higher one for 25. It found one for 1 of the 2 that had none.", "In 14 random cases with no spin in the narrower cells, VASP's r²SCAN+rVV10 gave the saddles' heights over their two ends within 0.008 eV of this program's on average (1.0% of their mean size), and 0.04 eV at worst."], "outcome": "The top is a saddle that was converged on DFT's forces, with a negative curvature along its mode. DFT relaxations from its two sides gave the structures before and after it. Those could stop at 0.05 eV/Å, so either may be a shelf and no true minimum. The saddle's mode hardly changes the reacting Mo–Cl distance, so it's mainly another motion, such as a turn, a slide or an approach to the slab.", "top_above_the_reactants_eV": {"covered": {"rev-vdW-DF2": 0.52, "r²SCAN+rVV10": 0.49, "optB88-vdW": 0.46, "RPBE": 0.42, "range": "0.10 eV, 21% of their mean size (0.06 eV without RPBE)"}}, "top_above_the_free_molecule_eV": {"covered": {"rev-vdW-DF2": -2.88, "r²SCAN+rVV10": -3.43, "optB88-vdW": -2.7, "RPBE": 0.02, "range": "3.45 eV, 153% of their mean size (0.73 eV without RPBE)", "signs": "too near zero to tell"}}, "entrance": {"about": "A rough estimate of what it costs to get through the layer. PET-MAD pressed the molecule through the layer onto the slab and lifted it off in several ways, and DFT relaxed only the highest point of the lowest one or two, with the height of its centre held and springs that keep its bonds from stretching far, which can raise it. A point whose layer then moved by over 0.8 Å is passed over, so the easiest way in may be lower. It lay 2.7 Å from the slab. That is no saddle, it includes any rearranging of the layer, and the factor has no entropy.", "above_the_free_molecule_eV": {"rev-vdW-DF2": 0.11, "r²SCAN+rVV10": 0.09, "optB88-vdW": 0.03, "RPBE": 0.87, "range": "0.84 eV, 305% of their mean size (0.08 eV without RPBE)", "signs": "too near zero to tell"}, "°C": [200, 300, 400], "log10_Boltzmann_factor": {"rev-vdW-DF2": [-1.2, -1.0, -0.8], "r²SCAN+rVV10": [-1.0, -0.8, -0.7], "optB88-vdW": [-0.4, -0.3, -0.3], "RPBE": [-9.3, -7.7, -6.5], "range": [8.9, 7.4, 6.2], "range_without_RPBE": [0.8, 0.7, 0.5]}}, "rates": {"about": "By transition-state theory, at kT/h over the highest in free energy of the top and the two sides, with no tunnelling, diffusion or count of equivalent paths. Where two fragments meet, a constant is per site, and is to be multiplied by both coverages. The adsorbate's atoms vibrate harmonically on a rigid slab, with imaginary modes and those under 50 cm⁻¹ raised to that, which understates the entropy of what is loosely bound. They leave out the layer's own vibrations and the entropy of its arrangements. The products apart have no energy here, so no rise to them is counted.", "°C": [200, 300, 400], "forward": {"rev-vdW-DF2_zero_point_change_to_the_top_eV": -0.01, "rev-vdW-DF2_prefactor_over_the_top_at_300_°C_per_s": "7.1e+12", "log10_rate_constant_per_s": {"rev-vdW-DF2": [7.4, 8.4, 9.1], "r²SCAN+rVV10": [7.8, 8.7, 9.3], "optB88-vdW": [8.1, 9.0, 9.6], "RPBE": [8.5, 9.3, 9.8], "range": [1.1, 0.9, 0.7], "range_without_RPBE": [0.7, 0.6, 0.5]}}, "from_the_gas": {"about": "Of an ideal gas that is trapped at every collision, and then either leaves or takes this step, on 15 sites a nm². It assumes a free way to where the path begins, which may be a ready hole in the layer, so the real chance may be orders of magnitude lower, as by the entrance's factor.", "collisions_per_site_and_s_at_10_Pa": [5700.0, 5200.0, 4800.0], "log10_chance_per_collision_if_the_way_in_is_free": {"rev-vdW-DF2": [0.0, 0.0, 0.0], "r²SCAN+rVV10": [0.0, 0.0, 0.0], "optB88-vdW": [0.0, 0.0, 0.0], "RPBE": [-7.1, -6.9, -6.8], "range": [7.1, 6.9, 6.8], "range_without_RPBE": [0.0, 0.0, 0.0]}}}, "in_rev-vdW-DF2": {"apart": {"MoO2Cl2*": "Mo to 6 Mo; Cl to 2 Mo; Cl to 1 Mo; O to 2 Mo; O to 3 Mo", "Cl*": "Cl to 2 Mo"}, "along_the_path": {"before": {"eV_against_the_top_on_the_structures_mesh": -0.28, "parting_Mo1–Cl2_Å": 2.57, "bonded": "Mo to 4 Mo; Cl to 2 Mo; O to 2 Mo; O to 3 Mo"}, "top": {"eV_against_the_top_on_the_structures_mesh": 0.0, "parting_Mo1–Cl2_Å": 3.67, "bonded": "Mo to 5 Mo; Cl to 2 Mo; O to 2 Mo; O to 3 Mo"}, "after": {"eV_against_the_top_on_the_structures_mesh": -0.02, "parting_Mo1–Cl2_Å": 3.68, "bonded": "Mo to 5 Mo; Cl to 2 Mo; Cl to 1 Mo; O to 2 Mo; O to 3 Mo"}}, "at_the_top": {"bonds_to_the_slab_Å": {"Mo1–Mo(s)": [2.46, 2.48, 2.77, 2.84, 3.28], "Cl2–Mo(s)": [2.41, 2.6], "O4–Mo(s)": [2.04, 2.09], "O5–Mo(s)": [2.02, 2.12, 2.19]}, "own_bonds_Å": {"Mo1–Cl3": 2.4, "Mo1–O4": 1.97, "Mo1–O5": 2.01}, "bader_charge_e": -2.2, "bader_charges_e": {"Mo1": 1.02, "Cl2": -0.52, "Cl3": -0.55, "O4": -1.03, "O5": -1.13}, "work_function_eV": {"the_layer_alone": 5.08, "with_it": 5.32}, "wavenumbers_cm-1": "13i 90 100 121 165 174 192 277 301 339 356 389 444 578 619", "to_the_nearest_spectators_Å": ["O5–Cl(l) 2.87", "O4–Cl(l) 2.94", "Cl2–Cl(l) 3.05"], "structure_Å": "Mo1 0.00 0.00 0.58; Cl2 -3.12 -1.30 2.00; Cl3 1.68 0.87 2.05; O4 -0.20 -1.80 1.34; O5 -0.42 1.90 0.07; Mo(s) 0.45 -0.74 -1.73; Mo(s) -1.63 1.02 -1.52; Mo(s) 1.46 1.83 -0.89; Mo(s) 0.41 -3.20 -0.01; Mo(s) -1.80 -1.60 0.01; Mo(s) -3.66 0.30 0.02; Mo(s) -0.60 3.69 -0.85; Cl(l) -2.60 3.66 0.69; Cl(l) 1.67 -3.98 1.96; Cl(l) -4.58 1.38 1.99"}}, "notes": ["On the clean face's lowest proposed path DFT found no saddle, as it only falls towards the products, so there is no top to compare."], "doubts": ["Some of these results are doubtful; see the notes after them."], "notes_on_the_results": {"doubts": ["In rev-vdW-DF2 2 of 5 starts of MoO2Cl2* on the clean face didn't stay as they were. The lowest of those became MoO2Cl* + Cl*, 0.04 eV above the given state, which may be short-lived.", "On PET-MAD 71 of 112 starts of MoO2Cl2* on the clean face broke up, so it may split as it lands. Its state is only the lowest that stayed whole."]}, "run_times": ["a search for a fragment's layers with the learned potential PET-MAD (84 atoms): 1,745 s on 16 vCPUs (AMD EPYC).", "anneals by molecular dynamics, and relaxations with a learned potential, and not DFT (74 atoms): 164 s on one shared H100.", "relaxations with a learned potential, and not DFT (74 atoms): 1 s on one shared H100.", "rev-vdW-DF2 relaxation of a slab in our DFT code, 5 runs (74 atoms): 88 to 271 s each on 16 vCPUs (AMD EPYC, Intel Xeon).", "rev-vdW-DF2 single point on a slab in our DFT code, with a search for lower electronic states, 3 runs (74 to 79 atoms): 23 to 1,403 s each on 16 vCPUs (AMD EPYC, Intel Xeon).", "a search for a fragment's poses with the learned potential PET-MAD (71 atoms): 1,228 s on 16 vCPUs (AMD EPYC).", "a search for a step's saddles with the learned potential PET-MAD, 2 runs (71 to 79 atoms): 503 to 1,448 s each on 16 vCPUs (AMD EPYC, Intel Xeon).", "a search for a fragment's poses among spectators with the learned potential PET-MAD (79 atoms): 685 s on 16 vCPUs (Intel Xeon).", "rev-vdW-DF2 search for a saddle and its ends in our DFT code, with the learned potential PET-MAD choosing the steps (79 atoms): 1,148 s on 16 vCPUs (Intel Xeon).", "r²SCAN+rVV10 single point on a slab in our DFT code, with a search for lower electronic states, 2 runs (74 to 79 atoms): 201 to 276 s each on 16 vCPUs (AMD EPYC, Intel Xeon).", "optB88-vdW single point on a slab in our DFT code, with a search for lower electronic states, 2 runs (74 to 79 atoms): 65 to 78 s each on 16 vCPUs (AMD EPYC).", "RPBE single point on a slab in our DFT code, with a search for lower electronic states, 2 runs (74 to 79 atoms): 43 to 65 s each on 16 vCPUs (AMD EPYC).", "rev-vdW-DF2 force constants of an adsorbate by finite differences in our DFT code (79 atoms): 719 s on 16 vCPUs (Intel Xeon)."]}